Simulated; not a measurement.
{"property": "adsorption energy", "adsorbate": "HfBr4", "adsorbate_name": "hafnium tetrabromide", "adsorbate_formula": "Br4Hf", "surface": "bare Cu(111)", "series": ["Adsorption of compounds of Hf on bare Cu(111), changing the ligands", "Adsorption of the compounds MBr4 on bare Cu(111), changing the central atom M", "Adsorption of HfBr4 on the close-packed faces of bare metals, changing the metal", "Adsorption of HfBr4 on the metals, nitrides and oxides that meet in selective deposition, changing the surface"], "definition": "The energy of the slab with one adsorbate, less those of the relaxed clean slab and the free adsorbate, so that a negative one means binding. It has no zero-point, thermal or spin–orbit term.", "method": "Plane-wave PAW DFT, with a dipole correction and Gaussian smearing of 0.2 eV, extrapolated to none. r²SCAN+rVV10 relaxed the slabs at a cutoff of 570 eV with a shifted 2×2 mesh, and their energies are single points with a shifted 4×4 mesh. rev-vdW-DF2 and vdW-DF2 each relaxed the lowest structure and its references again, with no search of its own (so a looser form may be lower in it) and with the slab scaled to its own lattice, at 510 eV (570 for vdW-DF2). The free adsorbate is in a box, at Γ with 0.01 eV of smearing. The DFT code's cutoffs are the middle of a smooth edge, and its single points have its search for lower electronic states. The slab's runs have no spin.", "slab": "The slab was cut from the bulk crystal, with 4 atomic layers. The lowest 2 are held at the bulk's places. Its cell has 64 Cu, and one adsorbate on one side, which is 1.14 per nm².", "search": "The learned potential PET-MAD with D3 and another learned potential proposed poses from 208 starts and 48 further moves. DFT took a few steps in 10 trials, and went on to relax 4. The search was for the whole molecule, and didn't look for its reactions, whose products may lie much lower. Starts were put in contact, so a barrier may lie between the gas and a structure here.", "known_errors": "Against 16 measured energies of NH₃ and small organic molecules on Cu, Ag, Au and Pt, r²SCAN+rVV10 failed our check. It missed them by 0.22 eV on average (31% of their mean), always binding too strongly, and changes between like cases by 0.22 eV (42%). The other methods' errors in the energies were 11% in rev-vdW-DF2, 34% in vdW-DF2 and 55% in RPBE (4 cases). None of those adsorbates had Br or Hf. Against the RPA on its own structures, on Cu, Ru, Mo and TiN, r²SCAN+rVV10 bound molecules more strongly by 0.42 eV on average (44%, in 38 cases), and atoms and radicals by 0.45 eV (12%, in 17). rev-vdW-DF2 did so by 21% and 13%. In 70 random cases, two searches that were at least as thorough as this one differed by over 0.05 eV in five (by up to 1.2 eV, or about 50%), and in a sixth only one of them found a minimum with the molecule whole. So a lower structure is missed in a few per cent or more. In 25 cases, 1.3 to 2 times the area moved the energy by 0.02 eV on average (1%), and 0.19 at most. On ten metallic faces two more held layers moved CO's and O's energies by 0.06 eV on average (2%), and by 0.13 at most.", "adsorption_energy_eV": {"r²SCAN+rVV10": -1.78, "rev-vdW-DF2": -1.27, "vdW-DF2": -0.3}, "agreement": "The 3 functionals agree on the sign. They span 1.48 eV, or 83% of r²SCAN+rVV10's value.", "log10_of_the_desorption_rate_per_s": {"about": "Only an estimate, which takes the binding energy for the barrier. Its prefactor of 1e16 per second is assumed, and could be off by two or three powers of ten. Each 0.1 eV of error in the energy is about another, and r²SCAN+rVV10 mostly binds too strongly, so the true rate is probably higher, and may lie outside the range. A reaction may come first.", "150 °C": {"r²SCAN+rVV10": -5, "range_over_the_functionals": [-5, 12]}, "300 °C": {"r²SCAN+rVV10": 0, "range_over_the_functionals": [0, 13]}}, "in_r²SCAN+rVV10": {"geometry": {"about": "A bond here is a distance within 0.4 Å of the sum of two covalent radii, or 0.3 Å with H.", "binding": "Its Hf is bonded to 3 Cu of the surface; 2 of its Br are each bonded to 1 Cu of the surface; 2 of its Br are each bonded to 2 Cu of the surface.", "bonds_to_the_surface": {"adsorbate Hf (which had bonds to 4 Br) to surface Cu": {"ang": [2.42, 3.22, 3.23], "bond_index_ICOBI": [0.59, 0.12, 0.12]}, "adsorbate Br (which had bonds to 1 Hf) to surface Cu": {"ang": [2.61, 2.62, 2.79, 2.81, 2.85, 2.87], "bond_index_ICOBI": [0.12, 0.12, 0.07, 0.07, 0.06, 0.06]}}, "height_of_its_lowest_Hf_over_the_outermost_Cu_ang": 2.17, "its_most_changed_bonds_free_and_adsorbed_ang": {"Br–Hf": [[2.446, 2.628], [2.446, 2.623], [2.446, 2.597], [2.446, 2.596]]}, "largest_move_in_the_slab_but_for_H_ang": {"Cu": 0.24}, "shortest_distance_to_its_periodic_images_ang": 5.01}, "parts_of_the_energy_eV": {"straining_the_slab": 0.26, "straining_the_adsorbate": 2.64, "between_its_periodic_images_without_the_slab": -0.01, "joining_the_two_in_those_shapes": -4.67}, "rVV10's_term_within_the_whole_eV": -0.86, "bader_charges_e": {"net_on_the_adsorbate's_atoms": -0.26, "at_its_closest_bonds_before_and_after": {"adsorbate Hf (which had bonds to 4 Br)": [2.22, 2.01], "adsorbate Br (which had bonds to 1 Hf)": [-0.56, -0.57], "surface Cu": [-0.03, -0.43]}}, "dipole_of_the_free_adsorbate_debye": 0.0, "work_function_clean_and_covered_eV": [4.93, 4.79], "d_band_centre_of_the_clean_site_from_the_fermi_level_eV": {"Cu": -2.6}, "vibrations": {"about": "Harmonic and unscaled. The slab is fixed but for atoms bonded to the adsorbate (unless 6.5 or more times as heavy as their partner), so some modes are partly the slab's. The zero-point change is with all of it fixed. The adsorbed list has only modes with over 12% of their kinetic energy on the adsorbate, so it may lack the Cu–Hf and Br–Cu stretching against the surface, in which mostly the slab's lighter atom moves. Modes against the surface are rough, and those under 100 cm⁻¹ aren't listed.", "free_per_cm": [277, 275, 275, 234], "adsorbed_per_cm": [202, 187, 184, 181, 156, 105], "change_of_zero_point_energy_on_adsorption_eV": 0.0}, "other_relaxed_structures": [{"binding": "Its Hf is bonded to 3 Cu of the surface; 3 of its Br are each bonded to 1 Cu of the surface; 1 of its Br is bonded to 2 Cu of the surface.", "closest_bonds": ["adsorbate Hf (which had bonds to 4 Br) to surface Cu, 2.42 Å", "adsorbate Br (which had bonds to 1 Hf) to surface Cu, 2.59 Å"], "energy_from_the_same_zero_eV": -1.78}, {"binding": "Its Hf is bonded to 3 Cu of the surface; 4 of its Br are each bonded to 1 Cu of the surface.", "closest_bonds": ["adsorbate Hf (which had bonds to 4 Br) to surface Cu, 2.42 Å", "adsorbate Br (which had bonds to 1 Hf) to surface Cu, 2.61 Å"], "energy_from_the_same_zero_eV": -1.77}], "structure": {"about": "In Å, from the slab's nearest atom, with z along the outward normal.", "cell_ang": [[10.07, 0.0, 0.0], [-5.035, 8.721, 0.0], [0.0, 0.0, 27.0]], "adsorbate": ["Hf 0.01 -0.02 2.42", "Br -2.27 1.23 2.80", "Br -1.21 -2.24 2.99", "Br 2.29 -1.27 2.77", "Br 1.24 2.20 3.00"], "nearest_atoms_of_the_slab": ["Cu 0.00 0.00 0.00", "Cu -1.25 -2.17 0.38", "Cu 1.25 2.17 0.38", "Cu -2.52 0.02 0.30", "Cu 2.53 0.00 0.28", "Cu 1.27 -2.19 0.27", "Cu -1.27 2.18 0.28", "Cu 3.80 -2.19 0.24", "Cu -3.80 2.20 0.24", "Cu 0.00 -4.37 0.24", "Cu 0.00 4.37 0.24", "Cu -2.52 -4.36 0.23", "Cu 3.78 2.19 0.24", "Cu -3.78 -2.18 0.24"]}}, "as_the_other_functionals_relaxed_it": {"rev-vdW-DF2": {"lattice_longer_by_percent": 1.3, "binding": "Its Hf is bonded to 3 Cu of the surface; 4 of its Br are each bonded to 1 Cu of the surface.", "bond_from_its_Hf_to_Cu_ang": 2.45}, "vdW-DF2": {"lattice_longer_by_percent": 5.4, "binding": "Its Hf is bonded to 1 Cu of the surface; 2 of its Br are each bonded to 1 Cu of the surface.", "bond_from_its_Hf_to_Cu_ang": 2.71}}, "orbital_levels_from_the_vacuum_eV": {"about": "An empty level within 1.2 eV of the vacuum is left out.", "r²SCAN+rVV10": {"free_adsorbate": {"highest_filled": -7.93, "lowest_empty": -2.91}}}, "runs_below": "They are those on the slab with its adsorbate, and any that ran out of memory. The references' had like inputs, and are left out with their warnings. The first steps were stopped after six on purpose, which the DFT code can call a failure.", "run_times": ["relaxations with a learned potential, and not DFT (69 atoms): 29 s on one shared H100.", "search for poses with the learned potential PET-MAD-S 1.6.0 and D3 (69 atoms): 601 s on 16 vCPUs (AMD EPYC).", "r²SCAN+rVV10 first steps from several poses in the DFT code, 3 runs (69 atoms): 227 to 924 s each on 8 vCPUs (AMD EPYC, Intel Xeon).", "r²SCAN+rVV10 relaxation, 3 runs (69 atoms): 47 to 62 s each on 8 vCPUs (AMD EPYC).", "r²SCAN+rVV10 forces at displaced structures, for vibrations, in the DFT code (69 atoms): 3,804 s on 8 vCPUs (AMD EPYC).", "r²SCAN+rVV10 single point, 4 runs (69 atoms): 232 to 555 s each on 16 vCPUs (AMD EPYC).", "rev-vdW-DF2 relaxation (69 atoms): 309 s on 8 vCPUs (AMD EPYC).", "rev-vdW-DF2 single point (69 atoms): 62 s on 16 vCPUs (AMD EPYC).", "vdW-DF2 relaxation (69 atoms): 379 s on 8 vCPUs (AMD EPYC).", "vdW-DF2 single point (69 atoms): 102 s on 16 vCPUs (AMD EPYC)."]}